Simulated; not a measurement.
{"film": "amorphous In–Ga–Zn oxide (In:Ga:Zn = 1:3:2)", "defect": "an oxygen vacancy", "method": "Plane-wave PAW DFT in VASP 6.6.1, with the potentials In_d, Ga_d_GW, Zn, O and H, at 450 eV, in a periodic amorphous cell of about 72 metal atoms, made self-consistent at the one k-point (¼, ¼, ¼). Each run begins with a rough one in PBEsol, which in a charged cell gives a BRMIX warning, as it starts from neutral atoms. Every run is a single point at a structure that r²SCAN relaxed in our DFT code, in a cell that a learned potential had quenched. A defect's structure is a minimum from a search about one site. It needn't be the lowest there, nor its charge the stable one. The cell has one defect for about 100 O, and a uniform background cancels any charge. Its O are matched to the perfect film's by the least movement, which also names any vacant site, and a distance from the defect is from the nearest of that site and its H. r²SCAN and LAK are meta-GGAs, and HSE06 is a screened hybrid. A quadrupole coupling, as NMR sees it, is C_Q = eQV_zz/h, where V_zz is the largest principal value in size of the electric field gradient at the nucleus, with the atoms at rest and no spin. η is that tensor's asymmetry, from 0 to 1, and near 1 the sign of C_Q means little. Q is 2.85783 for ²H, −25.58 for ¹⁷O, 772 for ¹¹⁵In, 107 for ⁷¹Ga and 122 for ⁶⁷Zn, in mb (Pyykkö, Mol. Phys. 116, 1328, 2018), the last good to 8%. The cores are frozen, so their polarisation is left out. The atoms described are any H, any hydroxyl's O, the nearest metal to any H on metal and, where electrons are trapped, the nearby metal or pair of metals whose spheres gain most s electrons in r²SCAN. Beside an H, those must also match the metals that hold the electrons in our DFT code. If that leaves no O or no metal, the most changed one is added, which is that within 4 Å whose 1s level the defect moves most, up or down. In, Ga and Zn count as bonded to O within 2.65, 2.35 and 2.5 Å, and to H within 2.45, 2.2 and 2.25, and H to O within 1.3.", "film's_making": "The film is modelled by 8 cubic, periodic and stoichiometric cells of 168 atoms, with no surface and no hydrogen of their own. A learned potential cooled each from a melt, at 10 K/ps from 1,900 to 700 K, at no pressure. r²SCAN relaxed the cells to zero pressure, though a cube keeps a shear stress of about 1 GPa, and aged them: it put a vacancy (neutral, and +2) or a proton at each O, or a hydride beside each metal atom, relaxed, undid that and relaxed again, and kept any form that was over 0.04 eV lower with no O–O or metal–metal bond. A wider search can still find lower ones. A sputtered or ALD film isn't made so, and its structure may differ.", "known_errors": "Against PySCF's r²SCAN with all electrons in 11 small molecules, the gradients at In, Ga and Zn were on average 10 to 12% too small with the usual potentials, and 2 to 4% with semicore ones, which free the next s and p shells. With either they were about 4% too small at O, and 3% too large at H. In four cells of amorphous InGaZnO₄, semicore potentials raised In's by 10%, Ga's by 9% and Zn's by 4%. No value here is corrected for that. In five defects' cells with the usual potentials, a cutoff of 600 eV or four k-points moved an element's in r²SCAN by under 1% on average. No larger cell was tried, and no second code has repeated a film.", "lab_check": "Against seven measured couplings of Zn, Ga and O in crystalline oxides and hydroxides, r²SCAN's median miss was 20%, which misses our bar of 15%, LAK's 20% and HSE06's 18%. r²SCAN's were 20 to 26% too small at three Ga, 43% at the one Zn, and up to 17% too large at three O. With semicore potentials, which we tried afterwards, its median miss was 18%. We found none at In or H, or in a film.", "series": "Quadrupole couplings: oxygen vacancies in amorphous In–Ga–Zn oxide (In:Ga:Zn = 1:3:2)", "cell": {"name": "cell 6, site 122", "atoms_with_no_defect": "In12 Ga36 Zn24 O96", "side_Å": 12.77, "film's_density_g/cm³": 5.48}, "charge": "+2", "metals_about_the_vacant_site_in_the_perfect_film": "Ga2Zn", "atoms_within_4_Å_of_the_defect_or_described_below,_by_their_numbers_in_this_cell,_xyz_in_Å": "the vacant site: 0.00 0.00 0.00; Ga 20: -1.09 -1.53 -0.75; Zn 59: -1.37 1.48 -0.78; Ga 29: 2.16 -0.08 0.27; O 116: -1.00 -0.08 -2.09; O 102: -2.31 -0.19 0.19; O 121: 1.95 0.34 -1.52; O 161: -0.39 0.13 2.58; O 110: 1.96 1.44 1.26; O 99: -0.52 2.63 0.54; O 126: 0.49 -2.08 -1.75; O 118: -0.93 -2.47 0.87; O 133: 1.94 -1.84 0.83; Ga 28: 0.84 -0.54 -2.75; Ga 36: -2.13 -0.15 2.03; In 6: 0.42 2.11 2.44; Ga 43: 0.67 -2.92 1.69; O 141: 0.15 2.67 -2.18; Zn 49: 1.99 2.18 -2.33; Ga 12: 0.42 3.69 -0.63; O 80: -2.44 -2.50 -1.70", "nuclei": [{"nucleus": "¹⁷O of atom 102", "is": "the most changed O within 4 Å", "neighbours_(and_how_many_O_each_metal_has)": "Ga at 1.86 Å (4 O), Ga at 2.04 Å (5 O), Zn at 2.14 Å (5 O), In at 2.41 Å (6 O)", "from_the_defect_Å": 2.33, "in_the_perfect_film": "Ga at 1.84 Å (4 O), Ga at 2.08 Å (5 O), In at 2.18 Å (6 O)", "moved_from_there_Å": 0.27, "in_the_perfect_film_in_r²SCAN": {"C_Q_MHz": -3.63, "η": 0.13}, "C_Q_MHz": {"r²SCAN": -2.4, "LAK": -2.26, "HSE06": -2.52}, "η": {"r²SCAN": 0.49, "LAK": 0.48, "HSE06": 0.48}}, {"nucleus": "⁷¹Ga of atom 29", "is": "the most changed metal within 4 Å", "neighbours": "O at 1.83, 1.85, 1.86 and 1.87 Å; nearest metal Ga at 2.81 Å", "from_the_defect_Å": 2.18, "in_the_perfect_film": "O at 1.86, 1.91, 1.94, 1.95 and 2.00 Å; nearest metal Ga at 2.92 Å", "moved_from_there_Å": 0.33, "in_the_perfect_film_in_r²SCAN": {"C_Q_MHz": -12.6, "η": 0.29}, "C_Q_MHz": {"r²SCAN": 19.2, "LAK": 19.2, "HSE06": 20.1}, "η": {"r²SCAN": 0.26, "LAK": 0.25, "HSE06": 0.27}}], "other_atoms_within_4_Å": {"columns": "the atom (and its neighbours), its distance from the defect in Å, C_Q in MHz in the perfect film in r²SCAN, the same here in r²SCAN, LAK and HSE06, and η here in r²SCAN", "rows": ["Ga 20 (5 O) 2.02 -19.7 -15.7 -15.9 -16.5 0.75", "Zn 59 (5 O) 2.17 22.6 -18.7 -19.0 -19.5 0.75", "O 116 (InGa2Zn2, was InGaZn2) 2.32 1.71 -1.08 -1.07 -1.08 0.57", "O 121 (Ga2Zn) 2.49 4.47 5.06 4.72 5.27 0.92", "O 161 (In2Ga) 2.61 6.53 4.97 4.64 5.19 0.53", "O 110 (InGaZn) 2.74 5.64 6.37 5.98 6.56 0.45", "O 99 (InGaZn) 2.74 4.91 5.51 5.16 5.67 0.28", "O 126 (Ga3) 2.76 6.41 6.01 5.66 6.19 0.18", "O 118 (Ga2Zn) 2.79 4.85 5.41 5.13 5.56 0.57", "O 133 (Ga3) 2.80 4.58 5.62 5.26 5.82 0.52", "Ga 28 (5 O, was 4 O) 2.92 25.5 -21.0 -21.2 -21.8 0.73", "Ga 36 (4 O) 2.95 26.2 23.0 23.1 23.8 0.34", "In 6 (5 O) 3.25 -380 -360 -357 -379 0.37", "Ga 43 (4 O) 3.44 -10.7 14.0 13.9 14.4 0.77", "O 141 (GaZn3) 3.45 3.66 4.56 4.33 4.67 0.46", "Zn 49 (4 O) 3.76 31.3 -28.0 -28.1 -29.3 0.90", "Ga 12 (4 O) 3.77 21.6 21.7 21.6 22.6 0.31", "O 80 (In2Ga2) 3.88 -2.98 -2.67 -2.56 -2.75 0.71"]}, "run_times": ["r²SCAN ground state, with core levels and field gradients, in VASP, 2 runs (167 to 168 atoms): 998 to 1,169 s each on 16 vCPUs (AMD EPYC).", "LAK ground state, with core levels and field gradients, in VASP (167 atoms): 492 s on 16 vCPUs (AMD EPYC).", "HSE06 ground state, with core levels and field gradients, in VASP (167 atoms): 3,869 s on 16 vCPUs (Intel Xeon)."]}